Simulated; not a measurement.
{"formula": "CuCdF5", "space_group": "P-1", "property": "electric field gradients and quadrupole couplings", "method": {"name": "r²SCAN", "program": "dft", "known_error": "In our tests on 74 crystals, none a known magnet or with a U, 83 quadrupole couplings lay typically 10% from the measured ones, but small ones can be far off, and in four salts with nearly degenerate d orbitals Fe's Mössbauer splittings were mostly 1.6 to 3 times too large."}, "notes": ["The gradients are for atoms at rest. Vzz is the tensor's principal value of largest size. A coupling is the size of eQVzz/h, for the isotope's tabulated quadrupole moment Q (Stone, IAEA, INDC(NDS)-0833, 2021). A site's number counts its element's sites in the structure's order.", "The gradients are those of the magnetic state, whose order, uneven filling of the orbitals or slight distortion can give a site a gradient or an asymmetry that the structure's symmetry forbids. Where it makes a site's atoms differ, the largest is given. An NQR line leaves out the hyperfine field of that order, which would split it.", "The remaining notes are on the crystal's structure and ground state.", "r²SCAN can choose the wrong magnetic order, or give one to a crystal that really has none."], "caution": "The crystal's structure or ground state is in some doubt; see the notes after the results.", "structure": {"cell": {"a": 5.342, "b": 5.387, "c": 7.428, "alpha": 69.84, "beta": 69.48, "gamma": 71.9}, "sites": [["Cu", "1a", 0, 0, 0], ["Cu", "1b", 0, 0, 0.5], ["Cd", "2i", 0.4566, 0.5416, 0.2495], ["F", "2i", 0.0763, 0.9466, 0.2439], ["F", "2i", 0.2441, 0.6575, 0.9969], ["F", "2i", 0.264, 0.676, 0.5451], ["F", "2i", 0.2692, 0.1992, 0.3988], ["F", "2i", 0.2993, 0.1582, 0.8651]], "relaxed_in": "r²SCAN", "starting_structure": "a calculated one, made by putting other elements into a structure from the Materials Project or the Crystallography Open Database and relaxing it with the learned potential PET-OMat"}, "values": {"sites": {"Cu1": {"Vzz_1e21_V_per_m2": -5.94, "asymmetry": 0.76, "Vzz_axis": "towards a neighbouring F", "isotope": "63Cu", "quadrupole_coupling_size_MHz": 31.6, "highest_NQR_line_MHz": 17.3}, "Cu2": {"Vzz_1e21_V_per_m2": 6.18, "asymmetry": 0.8, "Vzz_axis": "towards a neighbouring F", "isotope": "63Cu", "quadrupole_coupling_size_MHz": 32.9, "highest_NQR_line_MHz": 18.1}, "Cd": {"Vzz_1e21_V_per_m2": -6.43, "asymmetry": 0.78}, "F1": {"Vzz_1e21_V_per_m2": 18.8, "asymmetry": 0.43}, "F2": {"Vzz_1e21_V_per_m2": 12.0, "asymmetry": 0.7}, "F3": {"Vzz_1e21_V_per_m2": 12.4, "asymmetry": 0.74}, "F4": {"Vzz_1e21_V_per_m2": 18.3, "asymmetry": 0.06}, "F5": {"Vzz_1e21_V_per_m2": 18.4, "asymmetry": 0.05}}}, "ground_state": {"method": "r²SCAN", "program": "dft", "energy_above_hull_meV_per_atom": 18, "magnetic_order": "antiferromagnetic"}, "notes_on_the_results": {"notes": ["By Löwdin's projections, Cu1's d orbitals hold 8.76 electrons, and dxy + dx²−y² − (dxz + dyz)/2 − dz² is −0.04, with z along the axis of Vzz; Cu2's d orbitals hold 8.76 electrons, and dxy + dx²−y² − (dxz + dyz)/2 − dz² is +0.05, with z along the axis of Vzz. These counts move charge from anions to cations, so they compare only between sites with like neighbours, and to about 0.03 electron. A positive imbalance makes Vzz more positive, but uneven p orbitals, which aren't counted, often outweigh it.", "The remaining notes are on the crystal's structure and ground state.", "The crystal's relaxation began in space group C2/c with 14 atoms in the primitive cell, and didn't keep that symmetry.", "Without a U, the gap in r²SCAN of a compound with moments on an open d shell can be several times too narrow."]}, "run_times": {"this_property": ["r²SCAN single point with electric field gradients (28 atoms, 120 k-points, spin-polarised): 65 s on 16 vCPUs (AMD EPYC).", "r²SCAN single point (28 atoms, 120 k-points, spin-polarised): 1.7 min on 16 vCPUs (AMD EPYC).", "Together these used 44 vCPU-minutes."]}}